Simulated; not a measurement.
{"formula": "AgNpBr6", "space_group": "C2/m", "property": "relaxed structure and formation energy", "method": {"name": "r²SCAN+rVV10", "program": "dft", "known_error": "On compounds of Pa to Cm in our tests, with or without rVV10, it missed over 50 measured formation enthalpies by 0.07 to 0.08 eV per atom and 147 volumes by 2.2% on average."}, "notes": ["A learned potential took the relaxation's first steps, and DFT finished it. No distortion of lower symmetry was looked for, except any that an order of spins or orbitals brings, so the crystal may be unstable against one.", "The values with spin–orbit coupling rest on a further run, with no atom moved and the spins started along c. All the others leave it out. With Pa to Cm we haven't tested the coupling's effect on the formation energy against measurement, and it can differ much between functionals and between programs.", "The hull is built from a list of measured and predicted phases of these elements, in the same method. Most of those were relaxed by a learned potential and then loosely by DFT, which in a few left the potential's cell as it was.", "In our tests the cohesive energies of 22 transition metals missed by 0.4 eV per atom on average, and a compound carries its elements' errors in proportion.", "In our tests the cohesive energies of Th to Cm missed by up to 1 eV per atom.", "A label such as Br1 counts that element's sites, in the structure's order.", "The formation energy is relative to fcc Ag, α-Np and solid Br₂.", "Our list of phases has no other structure of this formula, so none was compared.", "A partly filled 5f shell has several states in r²SCAN, and a calculation can end in one that is up to 0.1 eV per atom above the lowest, with another gap and another ranking of the magnetic orders.", "The moments on neptunium are the spins alone, without the orbital moment, which opposes the spin and is usually as large or larger. The real moments on neptunium, and their order, may be quite different, or they may vanish.", "Neptunium has no stable isotope, so this crystal is radioactive.", "r²SCAN+rVV10 can choose the wrong magnetic order, or give one to a crystal that really has none."], "values": {"formation_energy_eV_per_atom": -1.117, "energy_above_hull_meV_per_atom": 1, "cohesive_energy_eV_per_atom": 3.24, "band_gap_eV": 0.24, "gap_is_direct": false, "least_direct_gap_eV": 0.36, "density_g_per_cm3": 5.44, "volume_Å3_per_atom": 31.45, "magnetic_order": "ferrimagnetic", "kind_of_order_is_decided_in_this_method": true, "net_moment_μB_per_formula_unit": 2.0, "formation_energy_with_spin_orbit_eV_per_atom": -1.115, "band_gap_with_spin_orbit_eV": 0.23, "dimensions_of_bonding": 2, "is_polar": false, "nearest_neighbours_Å": {"Ag–Br": 2.65, "Np–Br": 2.68}, "neighbours": {"Ag": "6 Br (4 at 2.65 and 2 at 3.05 Å) [AgBr₆ octahedron, uneven bonds, angles 86 to 94°]", "Np": "6 Br (2 at 2.68 and 4 at 2.78 Å) [NpBr₆ octahedron]", "Br1": "1 Np at 2.68 Å and 1 Ag at 3.05 Å", "Br2": "1 Ag at 2.65 Å and 1 Np at 2.78 Å"}, "shortest_distances_of_other_pairs_Å": {"Ag–Np": 3.81}, "lowest_mixture_of_other_formulas": [{"formula": "Ag2NpBr6", "space_group": "R-3", "share_of_atoms": 0.562, "formation_energy_eV_per_atom": -1.099, "structure_is_from": "Alexandria"}, {"formula": "NpBr4", "space_group": "I4_1/a", "share_of_atoms": 0.312, "formation_energy_eV_per_atom": -1.599, "structure_is_by_analogy": true}, {"formula": "Br2", "share_of_atoms": 0.125}], "energy_above_that_mixture_meV_per_atom": 1}, "structure": {"cell": {"a": 6.869, "b": 11.502, "c": 6.908, "beta": 112.78}, "sites": [["Ag", "2a", 0, 0, 0], ["Np", "2d", 0, 0.5, 0.5], ["Br", "4i", 0.2675, 0, 0.7354], ["Br", "8j", 0.2646, 0.3321, 0.7598]], "relaxed_in": "r²SCAN+rVV10", "before_relaxation": {"source": "a calculated one from the Alexandria database", "space_group": "C2/m", "cell": {"a": 7.066, "b": 12.916, "c": 7.047, "beta": 113.97}, "sites": [["Ag", "2a", 0, 0, 0], ["Np", "2d", 0, 0.5, 0.5], ["Br", "4i", 0.2746, 0, 0.7243], ["Br", "8j", 0.2458, 0.3475, 0.747]]}}, "notes_on_the_results": {"notes": ["Through its 6 Br, Ag shares edges with 2 Np, and corners with 2 Np. Through its 6 Br, Np shares edges with 2 Ag, and corners with 2 Ag.", "The strongest bonds, judged by their lengths, form layers, and the shortest contact between those is Br–Br at 3.82 Å.", "The band gap runs from the top of the valence bands at the zone-boundary point k = (0, 1, 0) in the minority spin to the bottom of the conduction bands at a point near k = (0.08, 0.42, 0.42) in the other. The least direct gap within one spin lies at a point near k = (0, 0.33, 0). r²SCAN puts the filled 5f levels of neptunium too high and the empty ones too low, so the real gap may be much wider than r²SCAN's, as it was by 1.5 to 2 eV in our tests of three dioxides. Here k is in the reciprocal axes of the conventional cell.", "Spin–orbit coupling changes the gap by at most a third, and on average narrows the direct gaps by under a third of the least one, so the bands are taken not to be inverted by it."]}, "run_times": {"relaxation_and_ground_state": ["The learned potential PET-OMat, first guess at the structure, which DFT may not use (8 atoms): 9 s on 4 vCPUs (AMD EPYC).", "r²SCAN+rVV10 single point, 4 runs (8 atoms): from 22 s (84 k-points, light settings) to 40 s (36 k-points, spin-polarised) on 4 vCPUs (AMD EPYC), summing to 2.1 min.", "r²SCAN+rVV10 single point, 17 runs (spin-polarised): from 13 s (8 atoms, 96 k-points, light settings) to 49 s (32 atoms, 24 k-points, light settings) on 16 vCPUs, summing to 6.6 min.", "r²SCAN+rVV10 relaxation, 4 runs (spin-polarised): from 39 s (8 atoms, 84 k-points, 2 steps) to 2.7 min (8 atoms, 4×4×4 k-mesh, 12 steps) on 16 vCPUs, summing to 6.2 min.", "r²SCAN+rVV10 single point with band energies, 3 runs (8 atoms, spin-polarised): from 21 s (60 k-points, bands at 19 k-points) to 41 s (180 k-points, bands at 152 k-points) on 16 vCPUs (AMD EPYC), summing to 94 s.", "r²SCAN+rVV10+SOC single point with band energies, 2 runs (8 atoms, 60 k-points): 2.2 min (bands at 19 k-points) and 5.1 min (with a search for the band edges over many further k-points) on 16 vCPUs (Intel Xeon).", "Together these used 5.9 vCPU-hours."]}}